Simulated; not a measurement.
{"formula": "Sr3Co2O7", "space_group": "I4/mmm", "property": "magnetic ground state among collinear orders", "method": {"name": "r²SCAN+U (U = 2.3 eV on Co)", "program": "dft", "known_error": "On oxides and halides with a U in our tests, it told rightly whether a magnet has a net moment or is an antiferromagnet in 158 of 184, missed measured ordered moments by 0.3 μB on average, and gave an order to 10 of 11 that really have none. Its competing phases and elements may have used any of our builds. Put on one zero, their energies agreed within 0.13 meV per atom in nine of ten, but about one magnetic run in fifty ended in another state."}, "notes": ["The moments are spins alone, and a site's is that within a sphere whose radius is about 0.4 of its atom's shortest bond.", "A label such as O1 counts that element's sites, in the structure's order.", "The polarisation is averaged over about 0.1 eV."], "caution": "Some of these results are doubtful; see the notes after them.", "structure": {"cell": {"a": 3.883, "c": 19.667}, "sites": [["Sr", "2a", 0, 0, 0], ["Sr", "4e", 0, 0, 0.18], ["Co", "4e", 0, 0, 0.4031], ["O", "2b", 0, 0, 0.5], ["O", "4e", 0, 0, 0.3081], ["O", "8g", 0, 0.5, 0.0947]], "relaxed_in": "r²SCAN+U (U = 2.3 eV on Co)", "starting_structure": "a calculated one from the Alexandria database"}, "values": {"magnetic_order": "ferromagnetic", "kind_of_order_is_decided_in_this_method": false, "net_moment_μB_per_formula_unit": 6.0, "magnetisation_T": 0.47, "site_moments_μB": {"Co": 2.49, "O1": 0.15, "O2": 0.2}, "spin_polarisation_at_fermi_level_percent": 99, "whole_band_gap_of_the_insulating_spin_eV": 0.69, "list_of_orders": [{"order": "parallel spins", "energy_meV_per_magnetic_atom": 0}, {"order": "spins opposed in none of the Co–Co pairs at 3.81 Å, none at 3.89 Å and all at 6.61 Å", "energy_meV_per_magnetic_atom": 0.5}, {"order": "spins opposed in half of the Co–Co pairs at 3.81 Å, 1/4 at 3.89 Å and 3/4 at 6.61 Å", "energy_meV_per_magnetic_atom": 44}, {"order": "spins opposed in all of the Co–Co pairs at 3.81 Å, none at 3.89 Å and none at 6.61 Å", "energy_meV_per_magnetic_atom": 56}, {"order": "spins opposed in all of the Co–Co pairs at 3.81 Å, all at 3.89 Å and half at 6.61 Å", "energy_meV_per_magnetic_atom": 294}]}, "ground_state": {"method": "r²SCAN+U", "program": "dft", "energy_above_hull_meV_per_atom": 45}, "notes_on_the_results": {"notes": ["By their coarse meshes of k-points, the list's energies can be several meV off.", "Another structure of this formula, one built by analogy in space group Ccce, lies 14 meV per atom below the crystal.", "The magnetic order is undecided, since the lowest states are too close to rank with confidence. One of them has opposed spins and no net moment, and the values are for another. The pairs that O bridges at over 140° are Co–O–Co at 3.81 Å (180°) and 3.88 Å (177°).", "This is the lowest state found from ten collinear starts. The list's distances and energies, per Co, are from rougher runs with fewer k-points, on the structure relaxed from parallel spins. With the two compared states relaxed and with the full k-points, the best other state lies 0.3 meV per Co higher. The list leaves out further states, from +58 up.", "The Co ions lie on a symmetry axis and, by a rough count from the net moment, may have their d level partly filled, and no run started from a Jahn–Teller distortion that alternates from ion to ion. So r²SCAN+U could have missed a gap that needs such a distortion, or an order of the orbitals or charges.", "The electrons with a U may settle in several states, and this is the lowest that a search found in this cell.", "It is a half-metal, with its gap in the minority spin.", "The crystal comes out as a metal with its U, which suits insulators: a U favours moments, and an order of charges or orbitals that would open a gap can be missed."]}}